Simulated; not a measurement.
{"formula": "WO3", "space_group": "Pnma", "property": "Seebeck coefficient against doping and temperature", "of": {"carriers": "electrons"}, "method": {"name": "Boltzmann equation at a constant relaxation time, on HSE06's bands with spin–orbit coupling, as our own script fitted them to its levels and r²SCAN's", "program": "The DFT code and BoltzTraP2 26.3.1", "known_error": "In our only tests with gaps over 1 eV in r²SCAN, on three oxides and TiCoSb, whose gaps reach 2.2 eV, it fell short of all 14 measured coefficients, typically by a third."}, "notes": ["BoltzTraP2 interpolated the bands from 387 k-points that symmetry leaves distinct, and misses further points near the edges by about 1 meV.", "Each mass is that of one parabolic band with as many electrons and the same conductivity or Seebeck coefficient.", "The values without an axis are for grains of all orientations side by side.", "While one sign of carrier conducts, the coefficient depends on how the relaxation time changes with energy, and not on its length. The second set of values has scattering in proportion to the density of states, which in doped crystals missed measurements by more, nearly always falling short, and sometimes had the wrong sign.", "The highest power factor is sought among the dopings of 10¹⁷ to 10²¹ per cm³ that give the coefficient the carriers' own sign, and leave the Fermi level within 0.5 eV of the gap.", "Doping only moves the Fermi level in the static crystal's bands, which is crude at 10²¹ per cm³. Phonon drag and polarons are left out, and whether the crystal can be so doped or so heated isn't calculated.", "The remaining notes are on the crystal's structure and ground state.", "The gap in r²SCAN is typically 20 to 30% too narrow, by our tests.", "With spin–orbit coupling a gap in r²SCAN is usually too narrow, so it needn't be nearer the real one than the gap without."], "caution": "The crystal's structure or ground state is in some doubt; see the notes after the results.", "values": {"net_doping_per_cm3": [1e+18, 1e+19, 1e+20, 1e+21], "seebeck_coefficient_microvolt_per_K": {"300 K": [-409, -240, -163, -48], "600 K": [-617, -424, -252, -87], "900 K": [-689, -492, -300, -117]}, "seebeck_coefficient_with_scattering_by_density_of_states_microvolt_per_K": {"300 K": [-295, -121, -29, -44], "600 K": [-441, -251, -114, -74], "900 K": [-549, -355, -190, -96]}, "seebeck_coefficient_by_axis_microvolt_per_K": {"a": {"300 K": [-410, -244, -169, -49], "600 K": [-625, -431, -258, -90], "900 K": [-695, -497, -304, -119]}, "b": {"300 K": [-402, -231, -153, -45], "600 K": [-602, -409, -240, -83], "900 K": [-678, -480, -290, -113]}, "c": {"300 K": [-419, -252, -172, -49], "600 K": [-630, -436, -260, -90], "900 K": [-696, -499, -305, -119]}}, "conductivity_over_relaxation_time_1e18_per_ohm_m_s": {"300 K": [0.077, 0.75, 7.5, 77], "600 K": [0.076, 0.76, 7.7, 76], "900 K": [0.076, 0.76, 7.6, 74]}, "conductivity_over_relaxation_time_by_axis_1e18_per_ohm_m_s": {"a": {"300 K": [0.07, 0.68, 7.0, 78], "600 K": [0.072, 0.72, 7.4, 77], "900 K": [0.074, 0.74, 7.5, 75]}, "b": {"300 K": [0.1, 0.98, 9.0, 81], "600 K": [0.09, 0.9, 8.7, 78], "900 K": [0.084, 0.84, 8.3, 76]}, "c": {"300 K": [0.061, 0.6, 6.6, 74], "600 K": [0.067, 0.67, 6.9, 72], "900 K": [0.07, 0.7, 7.0, 71]}}, "fermi_level_above_the_conduction_band_bottom_eV": {"300 K": [-0.04, 0.03, 0.13, 0.3], "600 K": [-0.18, -0.05, 0.08, 0.29], "900 K": [-0.35, -0.17, 0.02, 0.28]}, "conductivity_mass_in_electron_masses": {"300 K": [0.36, 0.37, 0.37, 0.36], "600 K": [0.37, 0.37, 0.37, 0.37], "900 K": [0.37, 0.37, 0.37, 0.38]}, "seebeck_mass_in_electron_masses": {"300 K": [0.52, 0.63, 1.5, 1.6], "600 K": [1.3, 1.4, 1.6, 1.5], "900 K": [1.5, 1.5, 1.6, 1.5]}, "highest_power_factor_over_relaxation_time_1e10_W_per_m_K2_s": {"300 K": 32, "600 K": 73, "900 K": 110}, "doping_at_that_power_factor_per_cm3": {"300 K": 3e+20, "600 K": 4e+20, "900 K": 6e+20}, "seebeck_coefficient_at_that_power_factor_microvolt_per_K": {"300 K": -112, "600 K": -148, "900 K": -162}, "gap_of_these_bands_eV": 1.95}, "structure": {"cell": {"a": 5.334, "b": 7.464, "c": 5.241}, "sites": [["W", "4a", 0, 0, 0], ["O", "4c", 0.0076, 0.25, 0.0678], ["O", "8d", 0.2207, 0.0341, 0.7195]], "relaxed_in": "r²SCAN", "starting_structure": "a calculated one from the Materials Project"}, "ground_state": {"method": "r²SCAN", "program": "dft", "energy_above_hull_meV_per_atom": 40, "magnetic_order": "none"}, "notes_on_the_results": {"notes": ["The bands are r²SCAN's, corrected by a fit to HSE06's own levels at 40 k-points. Near the edges the fit misses a point that is left out of it by about 3 meV, on average.", "The bands have a gap of 1.95 eV, against a gap of 1.17 eV in r²SCAN with spin–orbit coupling.", "Within 0.3 eV of their bottom, the conduction bands have minima at Γ (one valley), at Γ (one valley, 0.08 eV higher), at the zone-boundary point k = (0.5, 0, 0.5) (one valley, 0.16 eV higher) and at Γ (one valley, 0.17 eV higher). Here k is in the reciprocal axes of the conventional cell. Valleys with a barrier of under 15 meV between them count as one.", "The remaining notes are on the crystal's structure and ground state.", "The crystal lies 40 meV per atom above another structure of this formula, a measured one (COD 2106293) in space group P-1."]}, "run_times": {"this_property": ["r²SCAN+SOC single point with band energies, 6 runs (16 atoms, 54 k-points): from 10 s (bands at 10 k-points) to 44 s (bands at 90 k-points) on 16 vCPUs (AMD EPYC), summing to 2.6 min.", "Gaussian-process model of a hybrid's correction to the bands, 3 runs: 2 to 3 s each on 4 vCPUs (AMD EPYC), summing to 8 s.", "HSE06+SOC single point with band energies, 2 runs (16 atoms, 24 k-points, light settings): 87 s (bands at 12 k-points) and 90 s (bands at 18 k-points) on 16 vCPUs (AMD EPYC).", "BoltzTraP2, band interpolation and Boltzmann transport (16 atoms, 16 bands, 387 irreducible k-points): 7 s on 4 vCPUs (AMD EPYC).", "BoltzTraP2, band interpolation and search for valleys (16 atoms, 16 bands, 387 irreducible k-points): 3 s on 4 vCPUs (AMD EPYC).", "Together these used 91 vCPU-minutes."]}}